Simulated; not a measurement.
{"formula": "YbFe4Sb12", "space_group": "Im-3", "property": "orbital make-up of the electronic states", "method": {"name": "r²SCAN, with Löwdin's projections of the states", "program": "our DFT code", "known_error": "In our tests on 61 crystals, our DFT code and VASP agreed within 0.05 eV on a centre and 1 point on a share nine times in ten, but another choice of orbitals often changes a share by 10 to 60% of itself, and typically moves a centre by 0.1 eV, or by 0.3 for an early metal's d and 0.7 for a metal's p."}, "notes": ["Our DFT code projects the states on free atoms' orbitals, made orthogonal by Löwdin's method, and our own script averages over energy, so counts and shares are approximate.", "A shell's centre is the mean energy of the middle 80% of its filled states, over all its element's atoms, and its marks are the means around their 10% and 90% points. Its count includes its share of the bonds, so a formally empty shell has one too.", "Energies are from the Fermi level, and states are counted down to −12 eV, or −17 for Yb 5d, Sb 5s and Sb 5p. A shell may have gaps between its marks, so its centre is a mean and needn't be a level. Weight in a distant band can pull a mark far out, and the centre too.", "Densities of states are of both spins, and are converged to about 5%, except beside narrow peaks and in dips. Those at the Fermi level are averaged over about 0.1 eV, so beside a steep edge they take in its tail.", "The rest of the states lies in shells that aren't named, such as most elements' outer s, or in no orbital, as between the atoms. Most metals' empty p shells aren't projected on, so their neighbours' counts and shares take in part of that weight.", "The d shell of Yb is wide enough to take in part of the neighbours' states, so its weight in the filled states and at the Fermi level can be too high.", "These states are calculated without spin–orbit coupling, which would split Sb 5p and Yb 4f.", "The remaining notes are on the crystal's structure and ground state.", "r²SCAN binds trivalent Yb too weakly, by about 0.6 eV for each Yb atom beyond its usual error, and divalent YbCl₂ by 0.4, in our tests against measurement. It also puts Yb's filled 4f levels too high, which narrows the gap of a compound of divalent Yb or closes it. r²SCAN puts the magnetic metals Cr, Fe and Co too low in energy beside many of their compounds, so one that has been made can seem unstable, most of all where that element is among its competing phases.", "r²SCAN can give a metal moments that are too large, or that the real one lacks, and can choose the wrong order."], "structure": {"cell": {"a": 9.186}, "sites": [["Yb", "2a", 0, 0, 0], ["Fe", "8c", 0.25, 0.25, 0.25], ["Sb", "24g", 0, 0.1596, 0.3354]], "relaxed_in": "r²SCAN", "starting_structure": "a calculated one from the Open Quantum Materials Database"}, "values": {"filled_shells": {"Yb 5d": {"electrons_per_atom": 1.9, "centre_eV": null, "lower_mark_eV": null, "upper_mark_eV": -0.8}, "Yb 4f": {"electrons_per_atom": 13.8, "centre_eV": -0.37, "lower_mark_eV": -0.5, "upper_mark_eV": -0.3}, "Fe 3d": {"electrons_per_atom": 7.0, "centre_eV": -1.79, "lower_mark_eV": -3.5, "upper_mark_eV": -0.4}, "Sb 5s": {"electrons_per_atom": 1.7, "centre_eV": -9.33, "lower_mark_eV": -11.6, "upper_mark_eV": -4.9}, "Sb 5p": {"electrons_per_atom": 3.3, "centre_eV": -3.14, "lower_mark_eV": -7.1, "upper_mark_eV": -0.9}}, "states_at_the_fermi_level_per_eV_per_atom": 0.33, "mean_states_per_eV_per_atom_in_ranges_from_the_fermi_level": {"−1.5 to 0 eV": 1.36, "−0.3 to 0 eV": 0.87, "0 to 0.3 eV": 0.22, "0 to 1.5 eV": 0.45}, "shares_at_the_fermi_level_percent": {"Fe 3d": 43, "Sb 5p": 32, "Yb 4f": 12, "Sb 5s": 4, "Yb 5d": 3, "the rest": 6}, "states_at_the_fermi_level_per_eV_per_atom_of_its_element": {"Yb 5d": 0.19, "Yb 4f": 0.68, "Fe 3d": 0.59, "Sb 5s": 0.02, "Sb 5p": 0.15}}, "ground_state": {"method": "r²SCAN", "program": "our DFT code", "energy_above_hull_meV_per_atom": 53, "magnetic_order": "antiferromagnetic"}, "notes_on_the_results": {"notes": ["Part of Yb 5d lies far down, among the s bands, which pull its lower mark down to −10.8 eV, and can pull its centre too, which comes out at −5.09 eV, so neither is given as a value.", "Within 1.5 eV of the Fermi level the density of states, per eV and atom and averaged over about 0.1 eV, is highest (4.46) at −0.35 eV. It stays above half of that from −0.47 to −0.28 eV. Within 1.5 eV of the Fermi level it is lowest (0.20) at +0.60 eV.", "The remaining notes are on the crystal's structure and ground state.", "Spin–orbit coupling takes the ground state's density of states at the Fermi level from 0.33 to 0.48 per eV per atom."]}, "run_times": {"this_property": ["Our DFT code, r²SCAN single point with density of states (34 atoms, 4×4×4 k-mesh, 7×7×7 k-mesh for the density of states, spin-polarised): 2.6 min on 16 vCPUs (AMD EPYC)."]}}